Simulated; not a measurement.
{"series": "Core levels of the products of the adsorption of water and the alcohols, ROH, on bare 4H-SiC(11-20)", "what_changes": "the group R", "about": "These values are gathered from the members' own records, and the series may have further members that aren't given here. A pair of members is compared in the methods that have both. The methods disagree on it if two put it in opposite orders, each by more than any stated margin, and it's otherwise too close to tell if one is within that margin. Signs are counted likewise. A percentage is null where the mean size is within the margin. Agreement between methods doesn't show that they're right.", "quantities": [{"quantity": "O 1s binding energy from the clean face's vacuum level, in eV", "methods_and_checks": ["Plane-wave PAW DFT in VASP 6.6.1, as the difference of total energies with and without a core hole, corrected on a surface for the hole's periodic images. Each functional takes the same structure, which r²SCAN+rVV10 in our DFT code relaxed, mostly from a learned potential's proposal. Each element's binding energies are tied to one measured line, so the functionals' agreement on their size shows little, and it's their changes between members that test them. The runs have a frozen core, and on our test molecules r²SCAN's 2p shifts of Al, Si, P and S were on average 6 to 7% larger than all-electron PySCF's, by up to 0.6 eV, and some metals' were off by as large a share or more. A small shift whose initial- and final-state parts nearly cancel can be off by a larger one. A member with unlike atoms of an element gives the sort that its note names. Unless the quantity names an element, that atom can be of another element from one member to the next, as the one that binds comes first. Outside metals each face has its own zero, its vacuum level, so a change of binding energy between faces includes that of their potentials, and spectra wouldn't show it as it stands. Members can differ in their site and coverage, and their own records have the known errors."], "members": [{"member": "H2O", "note": "1s of O in OH, bonded to H, and to Si of the surface", "r²SCAN": 536.54, "HSE06": 536.47, "PBEsol": 536.58}, {"member": "MeOH", "note": "1s of O in CH3O, bonded to C, and to Si of the surface", "r²SCAN": 536.65, "HSE06": 536.57, "PBEsol": 536.77}, {"member": "EtOH", "note": "1s of O in C2H5O, bonded to C, and to Si of the surface", "r²SCAN": 536.5, "HSE06": 536.43, "PBEsol": 536.63}], "agreement": {"margin": 0.1, "all methods": {"on_each_member's_sign": {"agree": 3, "disagree": 0}, "on_each_pair's_order": {"agree": 1, "disagree": 0, "too_close_to_tell": 2}}, "HSE06 against r²SCAN": {"on_each_member's_sign": {"agree": 3, "disagree": 0}, "on_each_pair's_order": {"agree": 1, "disagree": 0, "too_close_to_tell": 2}, "mean_difference": -0.0733, "mean_absolute_difference_as_percent_of_the_mean_size": 0.0, "mean_absolute_difference_in_changes_between_members_as_percent_of_their_mean_size": null}, "PBEsol against r²SCAN": {"on_each_member's_sign": {"agree": 3, "disagree": 0}, "on_each_pair's_order": {"agree": 2, "disagree": 0, "too_close_to_tell": 1}, "mean_difference": 0.0967, "mean_absolute_difference_as_percent_of_the_mean_size": 0.0, "mean_absolute_difference_in_changes_between_members_as_percent_of_their_mean_size": null}}}, {"quantity": "shift of the named atom's line from the free molecule's, in eV", "methods_and_checks": ["Plane-wave PAW DFT in VASP 6.6.1, as the difference of total energies with and without a core hole, corrected on a surface for the hole's periodic images. Each functional takes the same structure, which r²SCAN+rVV10 in our DFT code relaxed, mostly from a learned potential's proposal. Each element's binding energies are tied to one measured line, so the functionals' agreement on their size shows little, and it's their changes between members that test them. The runs have a frozen core, and on our test molecules r²SCAN's 2p shifts of Al, Si, P and S were on average 6 to 7% larger than all-electron PySCF's, by up to 0.6 eV, and some metals' were off by as large a share or more. A small shift whose initial- and final-state parts nearly cancel can be off by a larger one. A member with unlike atoms of an element gives the sort that its note names. Unless the quantity names an element, that atom can be of another element from one member to the next, as the one that binds comes first. Outside metals each face has its own zero, its vacuum level, so a change of binding energy between faces includes that of their potentials, and spectra wouldn't show it as it stands. Members can differ in their site and coverage, and their own records have the known errors."], "members": [{"member": "H2O", "note": "1s of O in OH, bonded to H, and to Si of the surface; counted from free H2O's O bonded to 2 H", "r²SCAN": -3.36, "HSE06": -3.43, "PBEsol": -3.32}, {"member": "MeOH", "note": "1s of O in CH3O, bonded to C, and to Si of the surface; counted from free MeOH's O bonded to H and C", "r²SCAN": -2.46, "HSE06": -2.53, "PBEsol": -2.41}, {"member": "EtOH", "note": "1s of O in C2H5O, bonded to C, and to Si of the surface; counted from free EtOH's O bonded to H and C", "r²SCAN": -2.26, "HSE06": -2.33, "PBEsol": -2.2}], "agreement": {"margin": 0.1, "all methods": {"on_each_member's_sign": {"agree": 3, "disagree": 0}, "on_each_pair's_order": {"agree": 3, "disagree": 0}}, "HSE06 against r²SCAN": {"on_each_member's_sign": {"agree": 3, "disagree": 0}, "on_each_pair's_order": {"agree": 3, "disagree": 0}, "mean_difference": -0.07, "mean_absolute_difference_as_percent_of_the_mean_size": 2.6, "mean_absolute_difference_in_changes_between_members_as_percent_of_their_mean_size": 0.0}, "PBEsol against r²SCAN": {"on_each_member's_sign": {"agree": 3, "disagree": 0}, "on_each_pair's_order": {"agree": 3, "disagree": 0}, "mean_difference": 0.05, "mean_absolute_difference_as_percent_of_the_mean_size": 1.9, "mean_absolute_difference_in_changes_between_members_as_percent_of_their_mean_size": 1.8}}}, {"quantity": "shift from the substrate's own line, of a surface atom that the species has changed, in eV", "methods_and_checks": ["Plane-wave PAW DFT in VASP 6.6.1, as the difference of total energies with and without a core hole, corrected on a surface for the hole's periodic images. Each functional takes the same structure, which r²SCAN+rVV10 in our DFT code relaxed, mostly from a learned potential's proposal. Each element's binding energies are tied to one measured line, so the functionals' agreement on their size shows little, and it's their changes between members that test them. The runs have a frozen core, and on our test molecules r²SCAN's 2p shifts of Al, Si, P and S were on average 6 to 7% larger than all-electron PySCF's, by up to 0.6 eV, and some metals' were off by as large a share or more. A small shift whose initial- and final-state parts nearly cancel can be off by a larger one. A member with unlike atoms of an element gives the sort that its note names. Unless the quantity names an element, that atom can be of another element from one member to the next, as the one that binds comes first. Outside metals each face has its own zero, its vacuum level, so a change of binding energy between faces includes that of their potentials, and spectra wouldn't show it as it stands. Members can differ in their site and coverage, and their own records have the known errors."], "members": [{"member": "H2O", "note": "2p3/2 of surface Si bonded to 3 C, and to O of the species", "r²SCAN": -0.19, "HSE06": -0.21, "PBEsol": -0.21}, {"member": "MeOH", "note": "2p3/2 of surface Si bonded to 3 C, and to O of the species", "r²SCAN": -0.18, "HSE06": -0.2, "PBEsol": -0.2}, {"member": "EtOH", "note": "2p3/2 of surface Si bonded to 3 C, and to O of the species", "r²SCAN": -0.19, "HSE06": -0.21, "PBEsol": -0.21}], "agreement": {"margin": 0.1, "all methods": {"on_each_member's_sign": {"agree": 3, "disagree": 0}, "on_each_pair's_order": {"agree": 0, "disagree": 0, "too_close_to_tell": 3}}, "HSE06 against r²SCAN": {"on_each_member's_sign": {"agree": 3, "disagree": 0}, "on_each_pair's_order": {"agree": 0, "disagree": 0, "too_close_to_tell": 3}, "mean_difference": -0.02, "mean_absolute_difference_as_percent_of_the_mean_size": 10.7, "mean_absolute_difference_in_changes_between_members_as_percent_of_their_mean_size": null}, "PBEsol against r²SCAN": {"on_each_member's_sign": {"agree": 3, "disagree": 0}, "on_each_pair's_order": {"agree": 0, "disagree": 0, "too_close_to_tell": 3}, "mean_difference": -0.02, "mean_absolute_difference_as_percent_of_the_mean_size": 10.7, "mean_absolute_difference_in_changes_between_members_as_percent_of_their_mean_size": null}}}, {"quantity": "C 1s binding energy from the clean face's vacuum level, in eV", "methods_and_checks": ["Plane-wave PAW DFT in VASP 6.6.1, as the difference of total energies with and without a core hole, corrected on a surface for the hole's periodic images. Each functional takes the same structure, which r²SCAN+rVV10 in our DFT code relaxed, mostly from a learned potential's proposal. Each element's binding energies are tied to one measured line, so the functionals' agreement on their size shows little, and it's their changes between members that test them. The runs have a frozen core, and on our test molecules r²SCAN's 2p shifts of Al, Si, P and S were on average 6 to 7% larger than all-electron PySCF's, by up to 0.6 eV, and some metals' were off by as large a share or more. A small shift whose initial- and final-state parts nearly cancel can be off by a larger one. A member with unlike atoms of an element gives the sort that its note names. Unless the quantity names an element, that atom can be of another element from one member to the next, as the one that binds comes first. Outside metals each face has its own zero, its vacuum level, so a change of binding energy between faces includes that of their potentials, and spectra wouldn't show it as it stands. Members can differ in their site and coverage, and their own records have the known errors."], "members": [{"member": "MeOH", "note": "1s of C in CH3O, bonded to 3 H and O", "r²SCAN": 291.08, "HSE06": 291.08, "PBEsol": 291.03}, {"member": "EtOH", "note": "1s of C in C2H5O, bonded to 2 H, O and C", "r²SCAN": 291.11, "HSE06": 291.13, "PBEsol": 291.1}], "agreement": {"margin": 0.1, "all methods": {"on_each_member's_sign": {"agree": 2, "disagree": 0}, "on_each_pair's_order": {"agree": 0, "disagree": 0, "too_close_to_tell": 1}}, "HSE06 against r²SCAN": {"on_each_member's_sign": {"agree": 2, "disagree": 0}, "on_each_pair's_order": {"agree": 0, "disagree": 0, "too_close_to_tell": 1}, "mean_difference": 0.01, "mean_absolute_difference_as_percent_of_the_mean_size": 0.0, "mean_absolute_difference_in_changes_between_members_as_percent_of_their_mean_size": null}, "PBEsol against r²SCAN": {"on_each_member's_sign": {"agree": 2, "disagree": 0}, "on_each_pair's_order": {"agree": 0, "disagree": 0, "too_close_to_tell": 1}, "mean_difference": -0.03, "mean_absolute_difference_as_percent_of_the_mean_size": 0.0, "mean_absolute_difference_in_changes_between_members_as_percent_of_their_mean_size": null}}}]}